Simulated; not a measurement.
{"formula": "BaAgAu2Si", "space_group": "P4/mmm", "property": "plasma frequency and Fermi velocity", "method": {"name": "r²SCAN", "program": "The DFT code and BoltzTraP2 26.3.1", "known_error": "In our tests on 28 metals, its plasma frequencies missed the measured ones by 13% in the median and were mostly too high, most of all in the magnets Fe and FeSn, at 1.7 and 2.6 times the measured."}, "notes": ["BoltzTraP2 interpolated the bands from 168 irreducible k-points. The sums over the Fermi surface are at 300 K, without spin–orbit coupling. The plasma frequency is Drude's, unscreened. All electrons are taken to have one mean free path λ, which isn't calculated. Correlations that make electrons heavier are left out."], "structure": {"cell": {"a": 4.992, "c": 4.894}, "sites": [["Ba", "1a", 0, 0, 0], ["Ag", "1c", 0.5, 0.5, 0], ["Au", "2e", 0, 0.5, 0.5], ["Si", "1d", 0.5, 0.5, 0.5]], "relaxed_in": "r²SCAN", "starting_structure": "a calculated one from the Alexandria database"}, "values": {"plasma_frequency_eV": 5.79, "rms_fermi_velocity_1e5_m_per_s": 10.4, "resistivity_times_mean_free_path_1e-16_ohm_m2": 16.0, "lowest_plasma_frequency_eV": 3.48, "highest_plasma_frequency_eV": 6.65, "resistivity_times_mean_free_path_along_best_axis_1e-16_ohm_m2": 12.7, "resistivity_times_mean_free_path_along_worst_axis_1e-16_ohm_m2": 34.3}, "ground_state": {"method": "r²SCAN", "program": "dft", "energy_above_hull_meV_per_atom": 133, "magnetic_order": "none"}, "notes_on_the_results": {"notes": ["The plasma frequency is 6.65 eV in the ab plane and 3.48 along c, with a root mean square of 5.79. On their own k-mesh, these sums have 0.29 states per eV and atom at the Fermi level.", "The resistivity times λ is 12.7 × 10⁻¹⁶ Ω m² in the ab plane and 34.3 along c, with a harmonic mean of 16.0."]}, "run_times": {"this_property": ["r²SCAN single point with band energies, 3 runs (5 atoms, 360 k-points): from 24 s (bands at 70 k-points) to 43 s (bands at 320 k-points) on 4 vCPUs (Intel Xeon), summing to 91 s.", "BoltzTraP2, band interpolation and Boltzmann transport, 2 runs (5 atoms): 5 s (3 bands, 70 irreducible k-points) and 7 s (4 bands, 168 irreducible k-points) on 4 vCPUs (AMD EPYC).", "Together these used 6.9 vCPU-minutes."]}}